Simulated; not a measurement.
{"formula": "Sr3CaSn4O12", "space_group": "Pm", "property": "Raman spectrum", "method": {"name": "harmonic modes at Γ, from force constants, Born charges and Raman tensors by perturbation theory in r²SCAN, with Placzek's formula for a powder's areas at 532 nm and 300 K, off resonance", "program": "The DFT code, with our own scripts for the modes, their symmetries and their areas", "known_error": "In our tests on 40 insulators, half of 110 measured Raman lines were met within 1.4%, and nine in ten within 7%; the line of largest area was the one that is measured strongest in 8 of 10 crystals (whose spectra we took from memory), and no efficiency was set against a measured one."}, "notes": ["Strongest means of largest area. Widths aren't calculated, and a narrow line may stand taller.", "Only a few kinds of bond are examined in naming a mode's motion, so it may also stretch others.", "Polar modes are given at their transverse frequencies, with only the Raman area that is scattered within about 15 cm⁻¹ of those. Their longitudinal and oblique waves scatter at other frequencies, and are left out of the lines, the total and the shares.", "Stability away from Γ wasn't calculated.", "The values leave out spin–orbit coupling.", "The remaining notes are on the crystal's structure and ground state.", "The gap in r²SCAN is typically 20 to 30% too narrow, by our tests."], "caution": "Some of these results are doubtful; see the notes after them.", "structure": {"cell": {"a": 5.672, "b": 8.047, "c": 5.721, "beta": 89.93}, "sites": [["Sr", "1a", 0, 0, 0], ["Sr", "1a", 0.4836, 0, 0.4932], ["Sr", "1b", 0.4975, 0.5, 0.5594], ["Ca", "1b", 0.9841, 0.5, 0.0738], ["Sn", "2c", 0.4922, 0.2523, 0.0279], ["Sn", "2c", 0.993, 0.2517, 0.5307], ["O", "1a", 0.5627, 0, 0.0372], ["O", "1a", 0.9206, 0, 0.5507], ["O", "1b", 0.0632, 0.5, 0.4916], ["O", "1b", 0.4007, 0.5, 0.0158], ["O", "2c", 0.2069, 0.2113, 0.244], ["O", "2c", 0.2836, 0.2151, 0.7393], ["O", "2c", 0.708, 0.288, 0.3127], ["O", "2c", 0.787, 0.299, 0.8224]], "relaxed_in": "r²SCAN", "starting_structure": "a calculated one from the Materials Project"}, "values": {"lines_allowed_by_symmetry": 57, "strongest_line_cm-1": 292, "strongest_line_percent_of_area": 26, "strongest_line_efficiency_1e-9_per_cm_per_sr": 38, "total_efficiency_1e-9_per_cm_per_sr": 150, "lines": [{"frequency_cm-1": 100, "symmetry": "A″", "area_percent_of_strongest": "<1", "kinetic_energy_and_motion": "Sr 45%, Sn 27%, O 17%"}, {"frequency_cm-1": 107, "symmetry": "A′", "area_percent_of_strongest": 23, "kinetic_energy_and_motion": "Sr 86%"}, {"frequency_cm-1": 117, "symmetry": "A′", "area_percent_of_strongest": 4, "kinetic_energy_and_motion": "Sr 42%, O 33%"}, {"frequency_cm-1": 118, "symmetry": "A′", "area_percent_of_strongest": 2, "kinetic_energy_and_motion": "Sr 75%, O 15%"}, {"frequency_cm-1": 121, "symmetry": "A″", "area_percent_of_strongest": 3, "kinetic_energy_and_motion": "Sn 66%, O 28%"}, {"frequency_cm-1": 123, "symmetry": "A′", "area_percent_of_strongest": 9, "kinetic_energy_and_motion": "Sr 41%, O 36%, Ca 17%"}, {"frequency_cm-1": 135, "symmetry": "A″", "area_percent_of_strongest": 1, "kinetic_energy_and_motion": "Sn 51%, Sr 30%"}, {"frequency_cm-1": 137, "symmetry": "A′", "area_percent_of_strongest": 4, "kinetic_energy_and_motion": "Sr 69%, Ca 16%"}, {"frequency_cm-1": 147, "symmetry": "A″", "area_percent_of_strongest": 4, "kinetic_energy_and_motion": "Sr 56%, Ca 20%"}, {"frequency_cm-1": 151, "symmetry": "A″", "area_percent_of_strongest": 2, "kinetic_energy_and_motion": "Sr 71%, Sn 17%"}, {"frequency_cm-1": 155, "symmetry": "A′", "area_percent_of_strongest": 1, "kinetic_energy_and_motion": "Sr 70%"}, {"frequency_cm-1": 156, "symmetry": "A″", "area_percent_of_strongest": 1, "kinetic_energy_and_motion": "Sn 85%"}, {"frequency_cm-1": 159, "symmetry": "A″", "area_percent_of_strongest": 7, "kinetic_energy_and_motion": "O 78%"}, {"frequency_cm-1": 164, "symmetry": "A′", "area_percent_of_strongest": 3, "kinetic_energy_and_motion": "Sr 53%, Sn 21%, O 17%"}, {"frequency_cm-1": 170, "symmetry": "A′", "area_percent_of_strongest": 11, "kinetic_energy_and_motion": "O 65%, Sr 24%"}, {"frequency_cm-1": 174, "symmetry": "A″", "area_percent_of_strongest": 1, "kinetic_energy_and_motion": "Sr 52%, Ca 31%"}, {"frequency_cm-1": 183, "symmetry": "A′", "area_percent_of_strongest": 3, "kinetic_energy_and_motion": "Ca 44%, O 22%, Sr 22%"}, {"frequency_cm-1": 204, "symmetry": "A′", "area_percent_of_strongest": 9, "kinetic_energy_and_motion": "O 32%, Ca 28%, Sr 20%"}, {"frequency_cm-1": 211, "symmetry": "A′", "area_percent_of_strongest": 4, "kinetic_energy_and_motion": "Sn 56%, O 31%"}, {"frequency_cm-1": 225, "symmetry": "A″", "area_percent_of_strongest": "<1", "kinetic_energy_and_motion": "O 87%"}, {"frequency_cm-1": 232, "symmetry": "A′", "area_percent_of_strongest": 13, "kinetic_energy_and_motion": "O 59%, Sn 29%"}, {"frequency_cm-1": 243, "symmetry": "A′", "area_percent_of_strongest": 4, "kinetic_energy_and_motion": "O 60%, Sn 37%"}, {"frequency_cm-1": 244, "symmetry": "A″", "area_percent_of_strongest": 5, "kinetic_energy_and_motion": "O 50%, Sn 47%"}, {"frequency_cm-1": 247, "symmetry": "A′", "area_percent_of_strongest": 36, "kinetic_energy_and_motion": "O 90%"}, {"frequency_cm-1": 257, "symmetry": "A′", "area_percent_of_strongest": 55, "kinetic_energy_and_motion": "O 79%"}, {"frequency_cm-1": 258, "symmetry": "A″", "area_percent_of_strongest": 2, "kinetic_energy_and_motion": "Sn 74%, O 23%"}, {"frequency_cm-1": 264, "symmetry": "A″", "area_percent_of_strongest": "<1", "kinetic_energy_and_motion": "Sn 79%, O 19%"}, {"frequency_cm-1": 265, "symmetry": "A′", "area_percent_of_strongest": "<1", "kinetic_energy_and_motion": "Sn 60%, O 36%"}, {"frequency_cm-1": 275, "symmetry": "A′", "area_percent_of_strongest": 5, "kinetic_energy_and_motion": "Sn 40%, O 33%"}, {"frequency_cm-1": 285, "symmetry": "A′", "area_percent_of_strongest": 19, "kinetic_energy_and_motion": "O 60%, Sn 36%"}, {"frequency_cm-1": 286, "symmetry": "A″", "area_percent_of_strongest": 2, "kinetic_energy_and_motion": "O 88%"}, {"frequency_cm-1": 292, "symmetry": "A′", "area_percent_of_strongest": 100, "kinetic_energy_and_motion": "O 91%"}, {"frequency_cm-1": 315, "symmetry": "A″", "area_percent_of_strongest": 5, "kinetic_energy_and_motion": "O 87%"}, {"frequency_cm-1": 330, "symmetry": "A′", "area_percent_of_strongest": "<1", "kinetic_energy_and_motion": "O 87%"}, {"frequency_cm-1": 334, "symmetry": "A″", "area_percent_of_strongest": "<1", "kinetic_energy_and_motion": "O 81%, Sn 16%"}, {"frequency_cm-1": 339, "symmetry": "A′", "area_percent_of_strongest": "<1", "kinetic_energy_and_motion": "O 73%, Sn 24%"}, {"frequency_cm-1": 341, "symmetry": "A″", "area_percent_of_strongest": "<1", "kinetic_energy_and_motion": "O 78%, Sn 20%"}, {"frequency_cm-1": 349, "symmetry": "A′", "area_percent_of_strongest": "<1", "kinetic_energy_and_motion": "O 71%, Sn 27%"}, {"frequency_cm-1": 368, "symmetry": "A′", "area_percent_of_strongest": 3, "kinetic_energy_and_motion": "O 93%"}, {"frequency_cm-1": 386, "symmetry": "A′", "area_percent_of_strongest": 2, "kinetic_energy_and_motion": "O 92%"}, {"frequency_cm-1": 393, "symmetry": "A′", "area_percent_of_strongest": 7, "kinetic_energy_and_motion": "O 86%"}, {"frequency_cm-1": 408, "symmetry": "A″", "area_percent_of_strongest": 10, "kinetic_energy_and_motion": "O 100%"}, {"frequency_cm-1": 414, "symmetry": "A′", "area_percent_of_strongest": 12, "kinetic_energy_and_motion": "O 98%"}, {"frequency_cm-1": 442, "symmetry": "A′", "area_percent_of_strongest": "<1", "kinetic_energy_and_motion": "O 100%"}, {"frequency_cm-1": 461, "symmetry": "A′", "area_percent_of_strongest": "<1", "kinetic_energy_and_motion": "O 82%, Sn 17%"}, {"frequency_cm-1": 494, "symmetry": "A″", "area_percent_of_strongest": 4, "kinetic_energy_and_motion": "O 100%; stretches Sn–O"}, {"frequency_cm-1": 499, "symmetry": "A″", "area_percent_of_strongest": 5, "kinetic_energy_and_motion": "O 100%; stretches Sn–O"}, {"frequency_cm-1": 502, "symmetry": "A′", "area_percent_of_strongest": 1, "kinetic_energy_and_motion": "O 100%; stretches Sn–O"}, {"frequency_cm-1": 612, "symmetry": "A″", "area_percent_of_strongest": "<1", "kinetic_energy_and_motion": "O 95%; stretches Sn–O"}, {"frequency_cm-1": 618, "symmetry": "A′", "area_percent_of_strongest": "<1", "kinetic_energy_and_motion": "O 95%; stretches Sn–O"}, {"frequency_cm-1": 621, "symmetry": "A″", "area_percent_of_strongest": "<1", "kinetic_energy_and_motion": "O 95%; stretches Sn–O"}, {"frequency_cm-1": 627, "symmetry": "A″", "area_percent_of_strongest": "<1", "kinetic_energy_and_motion": "O 95%; stretches Sn–O"}, {"frequency_cm-1": 635, "symmetry": "A″", "area_percent_of_strongest": "<1", "kinetic_energy_and_motion": "O 95%; stretches Sn–O"}, {"frequency_cm-1": 641, "symmetry": "A′", "area_percent_of_strongest": "<1", "kinetic_energy_and_motion": "O 95%; stretches Sn–O"}, {"frequency_cm-1": 694, "symmetry": "A″", "area_percent_of_strongest": 3, "kinetic_energy_and_motion": "O 98%; stretches Sn–O"}, {"frequency_cm-1": 723, "symmetry": "A′", "area_percent_of_strongest": "<1", "kinetic_energy_and_motion": "O 100%; stretches Sn–O"}, {"frequency_cm-1": 743, "symmetry": "A″", "area_percent_of_strongest": "<1", "kinetic_energy_and_motion": "O 100%; stretches Sn–O"}], "optical_modes_by_where_symmetry_allows_them": {"Raman and infrared": "32A′ + 25A″"}, "mean_electronic_permittivity": 3.98}, "ground_state": {"method": "r²SCAN", "program": "dft", "energy_above_hull_meV_per_atom": 8, "magnetic_order": "none"}, "notes_on_the_results": {"notes": ["In the vibration at 292 cm⁻¹, with the largest move of an atom taken as 0.1 Å, the first-order changes of length include 0.00 to +0.03 Å for Sn–O (2.05 to 2.08 Å long, and changing most at 2.06), −0.08 to +0.09 Å for Ca–O (2.39 to 2.82 Å long, and changing most at 2.43) and −0.10 to +0.09 Å for Sr–O (2.49 to 2.88 Å long, and changing most at 2.49).", "For the three strongest lines, the sites with at least 15% of the kinetic energy are: O5 (22%) and O6 (16%) in the A′ line at 292 cm⁻¹; O3 (37%) in the A′ line at 257 cm⁻¹; O2 (51%) and O1 (26%) in the A′ line at 247 cm⁻¹. An element's sites are numbered in the structure's order.", "With a least direct gap of only 2.84 eV in r²SCAN, the Raman strengths are rough, and in our test a gap of 1.2 eV gave ZnO the wrong strongest line. They grow fast as a gap narrows, so any error in the gap shows in them, and a laser of 2.33 eV that is near the real gap, or above it, gives other strengths, by resonance."]}, "run_times": {"this_property": ["r²SCAN DFPT Γ-point phonons, permittivity and Born charges with their ground state (20 atoms, 60 k-points, further k-points of its own for the field's response): 89 s on 16 vCPUs (AMD EPYC).", "r²SCAN DFPT Raman tensors and χ⁽²⁾ with their ground state (20 atoms, 48 k-points, 100-point k-mesh for the density and further k-points of its own for the field's response): 7.7 min on 16 vCPUs (Intel Xeon).", "Together these used 2.4 vCPU-hours."]}}